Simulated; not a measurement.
{"formula": "Cs6Fe2O5", "space_group": "Cm", "property": "relaxed structure and formation energy", "method": {"name": "r²SCAN+U+rVV10 (U = 2.5 eV on Fe)", "program": "dft", "known_error": "On oxides and halides with a U in our tests, it missed measured formation enthalpies by 0.03 eV per atom and volumes by 2% on average. Its competing phases and elements may have used one too. Put on one zero, their energies agreed within 0.13 meV per atom in nine of ten, but about one magnetic run in fifty ended in another state."}, "notes": ["The hull is built from a list of measured and predicted phases of these elements, in the same method. Most of those were relaxed by a learned potential and then loosely by DFT, which in a few left the potential's cell as it was.", "The energies of the metals with a U, and of O₂, F₂ and Cl₂, each have a shift that is fitted to measured formation enthalpies.", "A label such as Cs1 counts that element's sites, in the structure's order.", "The formation energy is relative to bcc Cs, Fe's fitted energy and O₂'s fitted energy.", "Its gap is called direct or indirect in the zone of the magnetic cell, which is twice as large as the crystal's primitive cell and folds its bands.", "In our tests on oxides, the gap in r²SCAN with a U missed measured ones by 0.5 eV on average, and was about as often too wide as too narrow.", "r²SCAN+U+rVV10 can choose the wrong magnetic order, or give one to a crystal that really has none."], "caution": "Some of these results are doubtful; see the notes after them.", "values": {"formation_energy_eV_per_atom": -1.475, "energy_above_hull_meV_per_atom": 0, "band_gap_eV": 2.43, "gap_is_direct": true, "least_direct_gap_eV": 2.43, "density_g_per_cm3": 5.03, "volume_Å3_per_atom": 25.09, "magnetic_order": "antiferromagnetic", "kind_of_order_is_decided_in_this_method": true, "net_moment_μB_per_formula_unit": 0.0, "dimensions_of_bonding": 3, "is_polar": true, "nearest_neighbours_Å": {"Fe–O": 1.87, "Cs–O": 2.86}, "neighbours": {"Cs1": "4 O (2 at 3.03 and 2 at 3.38 Å) and 1 Fe at 3.36 Å [CsO₄, all to one side, with angles of 57, 64, 83 and 112°]", "Cs2": "5 O (2 at 3.06, 1 at 3.13 and 2 at 3.39 Å)", "Cs3": "5 O at 2.99 to 3.15 Å", "Cs4": "4 O at 2.86 to 3.04 Å [CsO₄, with angles of 96 to 142°]", "Fe1 and Fe2": "3 O at 1.87 to 1.90 Å [FeO₃ trigonal plane]", "O1": "2 Fe at 1.90 Å (158° apart) and 3 Cs (2 at 3.02 and 1 at 3.13 Å)", "O2 and O3": "1 Fe at 1.87 Å and 6 Cs at 2.86 to 3.39 Å"}, "shortest_distances_of_other_pairs_Å": {"Cs–Cs": 3.63, "Fe–Fe": 3.73}, "lowest_mixture_of_other_formulas": [{"formula": "Cs4FeO3", "space_group": "P-1", "share_of_atoms": 0.615, "formation_energy_eV_per_atom": -1.444, "structure_is_from": "the Materials Project"}, {"formula": "Cs3FeO3", "space_group": "P2_1/c", "share_of_atoms": 0.359, "formation_energy_eV_per_atom": -1.611, "structure_is_from": "the Materials Project"}, {"formula": "Fe", "share_of_atoms": 0.026}], "energy_above_that_mixture_meV_per_atom": -8}, "structure": {"cell": {"a": 7.396, "b": 12.218, "c": 7.252, "beta": 95.34}, "sites": [["Cs", "2a", 0, 0, 0], ["Cs", "2a", 0.2986, 0, 0.6287], ["Cs", "4b", 0.1455, 0.2553, 0.3178], ["Cs", "4b", 0.1452, 0.2885, 0.8156], ["Fe", "2a", 0.445, 0, 0.143], ["Fe", "2a", 0.8347, 0, 0.5083], ["O", "2a", 0.6077, 0, 0.362], ["O", "4b", 0.3504, 0.1307, 0.0418], ["O", "4b", 0.4441, 0.3687, 0.5887]], "relaxed_in": "r²SCAN+U+rVV10 (U = 2.5 eV on Fe)", "before_relaxation": {"source": "a calculated one from the Materials Project", "space_group": "Cm", "cell": {"a": 7.519, "b": 12.262, "c": 7.362, "beta": 96.82}, "sites": [["Cs", "2a", 0, 0, 0], ["Cs", "2a", 0.2877, 0, 0.6331], ["Cs", "4b", 0.1361, 0.2552, 0.325], ["Cs", "4b", 0.1386, 0.2898, 0.8226], ["Fe", "2a", 0.4406, 0, 0.1507], ["Fe", "2a", 0.8233, 0, 0.5157], ["O", "2a", 0.59, 0, 0.3803], ["O", "4b", 0.3494, 0.1294, 0.0495], ["O", "4b", 0.4319, 0.3704, 0.5949]]}}, "notes_on_the_results": {"notes": ["DFT reaches this structure both by itself and after a learned potential has taken the relaxation's first steps. No distortion of lower symmetry was looked for, except any that an order of spins or orbitals brings, so the crystal may be unstable against one.", "Through its 3 O, each Fe shares a corner with 1 Fe (Fe–O–Fe 158°). That count leaves out Cs.", "Another structure of this formula, one from the Materials Project in space group C2/m, lies 1 meV per atom above the crystal, which counts as a tie, and has nearly the same volume.", "The lowest calculated mixture of competing phases rests on the fitted energy of Fe, with which that metal's compounds are usually off by 0.1 eV for each of its atoms, and seldom by over 0.3. Alloys and other metal-rich compounds of Fe are left out in r²SCAN+U+rVV10, and one of them might lower the mixture.", "Occupations of the d shells' natural orbitals, out of 1 for each spin, with U = 2.5 eV on Fe: Fe1, majority 1.00 × 2, 0.99, 0.98, 0.95 and minority 0.82, 0.19, 0.18, 0.08, 0.07; Fe2, majority 1.00 × 2, 0.99, 0.98, 0.95 and minority 0.82, 0.19, 0.18, 0.08, 0.07.", "The electrons with a U may settle in several states, and this is the lowest that a search found in this cell."]}, "run_times": {"relaxation_and_ground_state": ["r²SCAN+U+rVV10 single point, 13 runs: from 21 s (13 atoms, 36 k-points, light settings) to 38 s (13 atoms, 36 k-points, spin-polarised) on 4 vCPUs (AMD EPYC), summing to 6.5 min.", "r²SCAN+U+rVV10 single point, 16 runs (spin-polarised): from 11 s (13 atoms, 48 k-points, light settings) to 43 s (26 atoms, 64 k-points) on 16 vCPUs (AMD EPYC), summing to 5.9 min.", "r²SCAN+U+rVV10 search for the lowest filling of the orbitals, 3 runs (spin-polarised, light settings): from 34 s (26 atoms, 4 k-points) to 48 s (13 atoms, 8 k-points) on 4 vCPUs (AMD EPYC), summing to 2.1 min.", "r²SCAN+U+rVV10 relaxation, 4 runs (spin-polarised): from 21 s (13 atoms, 16 k-points, 4 steps) to 43 s (26 atoms, 18 k-points, 6 steps) on 16 vCPUs, summing to 2.0 min.", "r²SCAN+U+rVV10 single point with band energies, 2 runs (26 atoms, 64 k-points, spin-polarised): 49 s (bands at 16 k-points) and 1.9 min (bands at 69 k-points) on 16 vCPUs (AMD EPYC).", "Together these used 3.4 vCPU-hours."]}}